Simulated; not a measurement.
{"formula": "Ca2Pb", "space_group": "Pnma", "property": "dielectric response", "method": {"name": "r²SCAN perturbation theory, at 0 K", "program": "dft", "known_error": "In our tests against measurements, in r²SCAN, electronic permittivities of main-group and closed-shell compounds were typically 4% too high (65 crystals), and static ones from 20 to 40 were 16% off (20, mostly measured at room temperature)."}, "notes": ["In our tests on crystals that have gaps under 1.5 eV and no Pb or Bi, the electronic permittivity was up to 40% off.", "The indices and the reflectance, at normal incidence, hold well below the gap and above the vibrations, and the polarisability is by Clausius and Mossotti's relation. A single permittivity is a mean over directions, and the single index and the reflectance follow from the mean electronic permittivity. The principal indices are listed lowest first, and the birefringence is their spread.", "Tensors have x along a and y in the plane of a and b, and a Born tensor is that of the atom at its site's listed position, with a row for each direction of the field. An element's sites are numbered in the structure's order.", "The listed frequencies are harmonic, at Γ and transverse, with each degenerate set given once. Stability away from Γ wasn't calculated.", "The remaining notes are on the crystal's structure and ground state.", "The ground state's two gaps alone don't show whether spin–orbit coupling has inverted the bands.", "Without spin–orbit coupling, the gap in r²SCAN of a compound of Pb, Bi or Po can be far wider than the real one, as it is in PbTe and Bi₂Te₃.", "With spin–orbit coupling a gap in r²SCAN is usually too narrow, unless the bands are inverted, so it needn't be nearer the real one than the gap without."], "caution": "Some of these results are doubtful; see the notes after them.", "values": {"static_permittivity": 25.6, "electronic_permittivity": 15.9, "ionic_permittivity": 9.73, "refractive_index": 3.98, "principal_refractive_indices": [3.827, 3.935, 4.177], "birefringence": 0.349, "reflectance_below_the_gap": 0.358, "electronic_polarisability_Å3_per_formula_unit": 19.4, "static_permittivity_tensor": [[28.6, 0, 0], [0, 23.5, 0], [0, 0, 24.7]], "electronic_permittivity_tensor": [[17.4, 0, 0], [0, 14.6, 0], [0, 0, 15.5]], "born_charges_e": [{"site": "Ca1", "mean": 2.11, "tensor": [[1.83, 0, -0.02], [0, 2.34, 0], [0.12, 0, 2.17]]}, {"site": "Ca2", "mean": 1.55, "tensor": [[1.77, 0, -0.13], [0, 1.32, 0], [-0.1, 0, 1.56]]}, {"site": "Pb", "mean": -3.66, "tensor": [[-3.6, 0, 0.17], [0, -3.66, 0], [-0.15, 0, -3.73]]}], "infrared_active_frequencies_cm-1": [51, 70, 106, 108, 117, 120, 126, 151, 179, 186, 187, 188], "permittivity_that_each_adds": [0.29, 0.8, 2.6, 1.33, 2.89, 0.31, 1.35, 0.02, 0.05, 0.0, 0.09, 0.01], "other_optical_frequencies_cm-1": [46, 53, 61, 63, 64, 65, 82, 102, 108, 117, 120, 122, 123, 142, 151, 173, 177, 180, 185, 200, 209], "highest_polar_longitudinal_frequency_cm-1": 190}, "structure": {"cell": {"a": 7.991, "b": 5.111, "c": 9.581}, "sites": [["Ca", "4c", 0.021, 0.25, 0.184], ["Ca", "4c", 0.1575, 0.25, 0.5717], ["Pb", "4c", 0.2507, 0.25, 0.8928]], "relaxed_in": "r²SCAN", "starting_structure": "a calculated one from the Materials Project"}, "ground_state": {"method": "r²SCAN", "program": "dft", "energy_above_hull_meV_per_atom": 0, "magnetic_order": "none"}, "notes_on_the_results": {"notes": ["The k-mesh may be coarse for the vibrations. It wasn't refined further, since a small error in their forces would change the static permittivity by under 4%.", "The least direct gap is only 0.31 eV in r²SCAN, whose gaps are usually too narrow, and spin–orbit coupling is left out, so the electronic permittivity and the figures that follow from it may be far off.", "Of the 9.73 that the ions add to the mean permittivity, 2.89 comes from the vibration at 117 cm⁻¹ (kinetic energy 77% Ca and 23% Pb), 2.60 from that at 106 cm⁻¹ (64% Ca and 36% Pb) and 1.35 from that at 126 cm⁻¹ (83% Ca and 17% Pb). The lowest vibration that adds 0.1 or more is at 51 cm⁻¹ (86% Pb and 14% Ca), and adds 0.29. The polar vibrations' mean frequency, weighted by what each adds and taken over inverse squares, is 101 cm⁻¹.", "The lowest optical vibration's kinetic energy is 89% Pb and 11% Ca, and the highest one's 99% Ca.", "Spin–orbit coupling may invert the bands, and these values, which leave it out, could then be far off.", "The structure's symmetry forbids piezoelectricity."]}, "run_times": {"this_property": ["r²SCAN DFPT Γ-point phonons, permittivity and Born charges with their ground state (12 atoms, 108 k-points, further k-points of its own for the field's response): 4.0 min on 16 vCPUs (Intel Xeon)."]}}